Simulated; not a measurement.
{"formula": "RhTiF6", "space_group": "P-1", "property": "electronic permittivity and Born charges", "method": {"name": "HSE06 perturbation theory, with the ions held, on the structure from r²SCAN+U (U = 1.4 eV on Ti), in its magnetic order", "program": "dft", "known_error": "In our tests of HSE06 on 15 magnetic insulators, beside four in which it gave no value or didn't finish, the electronic permittivity was typically 6% from the measured one, and no crystal's mean error was much over 10%, except in two compounds of Eu, whose values were 20 and 51% too high, but no tested crystal had a moment on a 4d or 5d metal."}, "notes": ["The indices and the reflectance, at normal incidence, hold well below the gap and above the vibrations, and the polarisability is by Clausius and Mossotti's relation. A single permittivity is a mean over directions, and the single index and the reflectance follow from the mean electronic permittivity. The principal indices are listed lowest first, and the birefringence is their spread.", "Tensors have x along a and y in the plane of a and b, and a Born tensor is that of the atom at its site's listed position, with a row for each direction of the field. An element's sites are numbered in the structure's order.", "The structure's stability wasn't tested in HSE06.", "The remaining notes are on the crystal's structure and ground state.", "r²SCAN+U can choose the wrong magnetic order, or give one to a crystal that really has none."], "caution": "Some of these results are doubtful; see the notes after them.", "structure": {"cell": {"a": 5.018, "b": 5.139, "c": 5.425, "alpha": 63.25, "beta": 89.66, "gamma": 61.3}, "sites": [["Rh", "1a", 0, 0, 0], ["Ti", "1f", 0.5, 0, 0.5], ["F", "2i", 0.1335, 0.134, 0.254], ["F", "2i", 0.2525, 0.1405, 0.7342], ["F", "2i", 0.4251, 0.437, 0.28]], "relaxed_in": "r²SCAN+U (U = 1.4 eV on Ti)", "starting_structure": "a calculated one from the Alexandria database"}, "values": {"electronic_permittivity": 3.0, "refractive_index": 1.73, "principal_refractive_indices": [1.699, 1.724, 1.769], "birefringence": 0.07, "reflectance_below_the_gap": 0.072, "electronic_polarisability_Å3_per_formula_unit": 10.1, "electronic_permittivity_tensor": [[2.95, 0.04, -0.04], [0.04, 2.92, 0.01], [-0.04, 0.01, 3.12]], "born_charges_e": [{"site": "Rh", "mean": 2.3, "tensor": [[2.37, 0.38, -0.11], [-0.08, 2.05, 0.23], [-0.09, 0.24, 2.48]]}, {"site": "Ti", "mean": 5.26, "tensor": [[5.21, -0.75, -0.06], [0.78, 5.08, 0.04], [0.06, 0.04, 5.48]]}, {"site": "F1", "mean": -1.25, "tensor": [[-1.64, -0.31, -0.98], [-0.52, -0.75, -0.46], [-1.04, -0.37, -1.36]]}, {"site": "F2", "mean": -1.25, "tensor": [[-1.38, 0.69, 0.89], [0.49, -1.02, -0.57], [0.83, -0.67, -1.34]]}, {"site": "F3", "mean": -1.28, "tensor": [[-0.77, -0.19, 0.18], [-0.32, -1.79, 0.9], [0.22, 0.9, -1.27]]}]}, "ground_state": {"method": "r²SCAN+U", "program": "dft", "energy_above_hull_meV_per_atom": 65, "magnetic_order": "antiferromagnetic"}, "notes_on_the_results": {"notes": ["Where the gap without exact exchange is narrow or closed, as it is here, HSE06's electronic permittivity can be far off.", "The remaining notes are on the crystal's structure and ground state.", "The crystal has moments on Rh, which has no U, and in our tests on such compounds the gap in r²SCAN+U was typically a third of HSE06's.", "The ground state leaves out spin–orbit coupling, which is strong on Rh, and can change or remove the moments, and with them the order and any gap."]}, "run_times": {"this_property": ["HSE06 single point (16 atoms, 48 k-points, spin-polarised): 2.2 min on 16 vCPUs (Intel Xeon).", "HSE06 DFPT permittivity and Born charges with their ground state (16 atoms, 48 k-points, further k-points of its own for the field's response, spin-polarised): 18 min on 32 vCPUs (Intel Xeon).", "Together these used 9.9 vCPU-hours."]}}